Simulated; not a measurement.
{"formula": "Zr3Ni2CuAl3", "space_group": "P-62m", "property": "plasma frequency and Fermi velocity", "method": {"name": "r²SCAN", "program": "The DFT code and BoltzTraP2 26.3.1", "known_error": "In our tests on 28 metals, its plasma frequencies missed the measured ones by 13% in the median and were mostly too high, most of all in the magnets Fe and FeSn, at 1.7 and 2.6 times the measured."}, "notes": ["BoltzTraP2 interpolated the bands from 140 irreducible k-points. The sums over the Fermi surface are at 300 K, without spin–orbit coupling. The plasma frequency is Drude's, unscreened. All electrons are taken to have one mean free path λ, which isn't calculated. Correlations that make electrons heavier are left out."], "values": {"plasma_frequency_eV": 2.76, "rms_fermi_velocity_1e5_m_per_s": 3.14, "resistivity_times_mean_free_path_1e-16_ohm_m2": 22.7, "lowest_plasma_frequency_eV": 1.44, "highest_plasma_frequency_eV": 4.33, "resistivity_times_mean_free_path_along_best_axis_1e-16_ohm_m2": 9.96, "resistivity_times_mean_free_path_along_worst_axis_1e-16_ohm_m2": 62.6}, "structure": {"cell": {"a": 6.831, "c": 3.582}, "sites": [["Zr", "3f", 0.4117, 0, 0], ["Ni", "2d", "1/3", "2/3", 0.5], ["Cu", "1a", 0, 0, 0], ["Al", "3g", 0.7501, 0, 0.5]], "relaxed_in": "r²SCAN", "starting_structure": "a calculated one from the Open Quantum Materials Database"}, "ground_state": {"method": "r²SCAN", "program": "dft", "energy_above_hull_meV_per_atom": 36, "magnetic_order": "none"}, "notes_on_the_results": {"notes": ["The plasma frequency is 1.44 eV in the ab plane and 4.33 along c, with a root mean square of 2.76. On their own k-mesh, these sums have 0.48 states per eV and atom at the Fermi level.", "The resistivity times λ is 62.6 × 10⁻¹⁶ Ω m² in the ab plane and 9.96 along c, with a harmonic mean of 22.7."]}, "run_times": {"this_property": ["r²SCAN single point with band energies, 2 runs (9 atoms, 396 k-points): 20 s (bands at 56 k-points) and 26 s (bands at 140 k-points) on 4 vCPUs (AMD EPYC).", "r²SCAN single point with band energies (9 atoms, 396 k-points, bands at 320 k-points): 20 s on 16 vCPUs (AMD EPYC).", "BoltzTraP2, band interpolation and Boltzmann transport, 2 runs (9 atoms, 7 bands): 4 s (56 irreducible k-points) and 4 s (140 irreducible k-points) on 4 vCPUs (AMD EPYC).", "Together these used 8.9 vCPU-minutes."]}}